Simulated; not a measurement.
{"formula": "Rb2PmUTe4", "space_group": "P2/m", "property": "band gap", "method": {"name": "HSE06, without phonons or spin–orbit coupling", "program": "our DFT code", "known_error": "We have no test on such magnets, and in our tests on four magnetic dioxides of actinides HSE06 missed the measured gap by 0.3 eV on average."}, "notes": ["Spin–orbit coupling, which is left out, splits the 5f bands of uranium, and may change this gap markedly.", "Real 4f levels can lie within the gap, and absorb light below it.", "HSE06 with spin–orbit coupling isn't set up here for magnets.", "Coordinates of k are in the reciprocal axes of the conventional cell.", "The remaining notes are on the crystal's structure and ground state.", "Pm is calculated as trivalent, with its 4f electrons held in the core, so their moment and levels are left out. Its PAW file is pslibrary's, regenerated with an added f projector that was set by agreement with VASP.", "A partly filled 5f shell has several states in r²SCAN, and a calculation can end in one that is up to 0.1 eV per atom above the lowest, with another gap and another ranking of the magnetic orders.", "The ground state's moments on uranium are the spins alone, without the orbital moments that spin–orbit coupling brings. The real moments on uranium, and their order, may be quite different, or they may vanish.", "Spin–orbit coupling, which is left out, splits the 5f bands of uranium, and may change the band gap markedly.", "r²SCAN+rVV10 can choose the wrong magnetic order, or give one to a crystal that really has none."], "caution": "Some of these results are doubtful; see the notes after them.", "structure": {"cell": {"a": 7.973, "b": 4.602, "c": 8.852, "beta": 107.44}, "sites": [["Rb", "1a", 0, 0, 0], ["Rb", "1e", 0.5, 0.5, 0], ["Pm", "1f", 0, 0.5, 0.5], ["U", "1g", 0.5, 0, 0.5], ["Te", "2m", 0.2342, 0, 0.707], ["Te", "2n", 0.2624, 0.5, 0.2924]], "relaxed_in": "r²SCAN+rVV10", "starting_structure": "a calculated one from the Alexandria database"}, "values": {"band_gap_eV": 1.06, "gap_type": "direct", "valence_top_at": "Γ", "conduction_bottom_at": "Γ", "least_direct_gap_eV": 1.06}, "ground_state": {"method": "r²SCAN+rVV10", "program": "our DFT code", "energy_above_hull_meV_per_atom": 0, "band_gap_eV": 0.29, "magnetic_order_without_4f_moments": "ferromagnetic", "kind_of_order_is_decided_in_this_method": false}, "notes_on_the_results": {"notes": ["Both edges belong to the majority spin.", "The conduction bands are as low at the zone-boundary point k = (0.5, 0.5, −0.5), to within 0.01 eV.", "HSE06's state is the lower of two that were found with the d or f orbitals filled differently, by 2 meV per atom.", "The remaining notes are on the crystal's structure and ground state.", "The magnetic order is undecided, since the lowest states are too close to rank with confidence.", "The gap depends on the order: in r²SCAN+rVV10 and on the same k-points, another state, with opposed spins and no net moment, has a gap that is 0.07 eV wider.", "The magnetic order is in doubt, since the runs that ranked the orders may have filled the orbitals differently.", "A further run in VASP shows that spin–orbit coupling may open, close or invert a gap in the ground state."]}, "run_times": {"this_property": ["Our DFT code, HSE06 single point with band energies, 2 runs (8 atoms, 45 k-points, bands at 7 k-points, spin-polarised): 19 to 20 min each on 16 vCPUs (Intel Xeon).", "Our DFT code, PBEsol+U single point, 2 runs (8 atoms, 12 k-points, spin-polarised): 15 to 43 s each on 4 vCPUs (Intel Xeon).", "Our DFT code, PBEsol+U search for the lowest filling of the orbitals (8 atoms, 12 k-points, spin-polarised, light settings): 2.9 min on 4 vCPUs (Intel Xeon).", "Together these used 11 vCPU-hours."]}}